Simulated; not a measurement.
{"formula": "Rb3Hg2F7", "space_group": "I4/mmm", "property": "electric field gradients and quadrupole couplings", "method": {"name": "r²SCAN", "program": "dft", "known_error": "These runs use's own PAW data, which differ from the ground state's."}, "notes": ["The gradients are for atoms at rest. Vzz is the tensor's principal value of largest size. A coupling is the size of eQVzz/h, for the isotope's tabulated quadrupole moment Q (Stone, IAEA, INDC(NDS)-0833, 2021). A site's number counts its element's sites in the structure's order.", "Spin–orbit coupling is left out, which can move the gradients at and beside Hg. In our tests it moved some heavy elements' by next to nothing, and Bi's in Bi₂Se₃ by over half.", "We haven't compared a gradient at Hg with measurement, so the known error doesn't cover it.", "The remaining notes are on the crystal's structure and ground state.", "The gap of a halide in r²SCAN is typically 25 to 35% too narrow, by our tests.", "With spin–orbit coupling a gap in r²SCAN is usually too narrow, so it needn't be nearer the real one than the gap without."], "structure": {"cell": {"a": 4.569, "c": 22.638}, "sites": [["Rb", "2a", 0, 0, 0], ["Rb", "4e", 0, 0, 0.1817], ["Hg", "4e", 0, 0, 0.3999], ["F", "2b", 0, 0, 0.5], ["F", "4e", 0, 0, 0.3011], ["F", "8g", 0, 0.5, 0.0961]], "relaxed_in": "r²SCAN", "starting_structure": "a calculated one, made by putting other elements into a structure from the Materials Project or the Crystallography Open Database and relaxing it with the learned potential PET-OMat"}, "values": {"sites": {"Rb1": {"Vzz_1e21_V_per_m2": 0.95, "asymmetry": 0.0, "isotope": "87Rb", "quadrupole_coupling_size_MHz": 3.06, "highest_NQR_line_MHz": 1.53}, "Rb2": {"Vzz_1e21_V_per_m2": -3.67, "asymmetry": 0.0, "isotope": "87Rb", "quadrupole_coupling_size_MHz": 11.9, "highest_NQR_line_MHz": 5.93}, "Hg": {"Vzz_1e21_V_per_m2": -6.6, "asymmetry": 0.0, "Vzz_axis": "along c (towards a neighbouring F)", "isotope": "201Hg", "quadrupole_coupling_size_MHz": 61.7, "highest_NQR_line_MHz": 30.9}, "F1": {"Vzz_1e21_V_per_m2": 12.0, "asymmetry": 0.0}, "F2": {"Vzz_1e21_V_per_m2": 7.49, "asymmetry": 0.0}, "F3": {"Vzz_1e21_V_per_m2": 10.4, "asymmetry": 0.05}}}, "ground_state": {"method": "r²SCAN", "program": "dft", "energy_above_hull_meV_per_atom": 4, "magnetic_order": "none"}, "run_times": {"this_property": ["r²SCAN single point with electric field gradients (12 atoms, 243 k-points): 19 s on 4 vCPUs (Intel Xeon)."]}}